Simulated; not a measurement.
{"formula": "CaPbBr4", "space_group": "P2/m", "property": "band gap", "method": {"name": "HSE06, without phonons or spin–orbit coupling, but for the values that name the coupling", "program": "dft", "known_error": "In our tests on ten halides of Tl or Pb, HSE06 without spin–orbit coupling missed the measured gap by 0.3 eV on average, either way."}, "notes": ["HSE06's band edges were sought on its k-mesh, at points where the ground state's bands lie at or near their edges, and where its own levels pointed to a narrower gap. So a place that symmetry doesn't fix is usually taken from those bands, and is only rough.", "The change that spin–orbit coupling makes to the gap is from HSE06 made self-consistent with it.", "In our tests on five halides of Tl or Pb, HSE06's gap with the coupling was 0.4 to 1.0 eV narrower than the measured one.", "Coordinates of k are in the reciprocal axes of the conventional cell."], "values": {"band_gap_eV": 4.13, "gap_type": "indirect", "valence_top_at": "zone-boundary point k = (0, 0, 0.5)", "conduction_bottom_at": "near k = (0.33, 0, 0)", "least_direct_gap_eV": 4.38, "least_direct_gap_at": "zone-boundary point k = (0, 0, 0.5)", "band_gap_with_spin_orbit_eV": 3.55, "least_direct_gap_with_spin_orbit_eV": 3.67}, "structure": {"cell": {"a": 6.248, "b": 4.288, "c": 7.541, "beta": 90.71}, "sites": [["Ca", "1a", 0, 0, 0], ["Pb", "1f", 0, 0.5, 0.5], ["Br", "2m", 0.2626, 0, 0.3202], ["Br", "2n", 0.251, 0.5, 0.8462]], "relaxed_in": "r²SCAN+rVV10", "starting_structure": "a calculated one from the Open Quantum Materials Database"}, "ground_state": {"method": "r²SCAN+rVV10", "program": "dft", "energy_above_hull_meV_per_atom": 20, "band_gap_eV": 3.64, "band_gap_with_spin_orbit_eV": 3.06, "magnetic_order": "none"}, "run_times": {"this_property": ["HSE06 single point with band energies, 2 runs (6 atoms): 9 s (18 k-points, bands at 3 k-points) and 16 s (45 k-points, bands at 8 k-points) on 16 vCPUs (Intel Xeon).", "HSE06+SOC single point with band energies (6 atoms, 18 k-points, bands at 3 k-points): 21 s on 16 vCPUs (AMD EPYC).", "Together these used 12 vCPU-minutes."]}}